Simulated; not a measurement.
{"formula": "AlAs", "space_group": "F-43m", "property": "the elastic constants, and the bulk, shear and Young's moduli, in a hybrid", "method": {"name": "small strains in a hybrid, starting from the crystal as relaxed in PBE0", "program": "dft", "run_in": "PBE0", "as_run": ["The DFT code strained the relaxed crystal in PBE0. Its stresses are corrected for a coarse k-mesh by runs of r²SCAN."], "in_general": "The crystal is strained slightly along each independent direction, in the hybrid that relaxed it and its own magnetic order. Each cell's atoms are relaxed on a coarse k-mesh, and r²SCAN's change of stress on a fine one corrects for that, except in a magnetic or correlated insulator, or where a strain nearly closes r²SCAN's gap. The moduli are Hill's means at 0 K. The DFT code relaxes the crystal and each strained cell's atoms, and gives the stresses. Our own scripts combine them and fit the constants."}, "notes": ["The DFT code strained the relaxed crystal in PBE0. Its stresses are corrected for a coarse k-mesh by runs of r²SCAN."], "values": {"bulk_modulus_in_GPa": 76, "shear_modulus_in_GPa": 45, "Young's_modulus_in_GPa": 112}, "structure": {"cell": {"a": 5.681}, "sites": [["Al", "4a", 0, 0, 0], ["As", "4c", 0.25, 0.25, 0.25]], "relaxed_in": "PBE0", "starting_structure": "a measured one from the Crystallography Open Database"}, "notes_on_the_results": {"notes": ["Elastic constants in GPa (atoms relaxed under strains of about 1%): C₁₁ = 117, C₁₂ = 55.8, C₄₄ = 57.7.", "A polycrystal, by Hill's mean: bulk modulus 76.3 GPa, shear modulus 44.8 GPa, Young's modulus 112 GPa, Poisson's ratio 0.25.", "Held at the hybrid's lattice and not its own, and with its atoms relaxed, r²SCAN gives a bulk modulus of 75.4 GPa and a shear modulus of 45.0 GPa."]}, "run_times": {"this_calculation": ["r²SCAN relaxation in a fixed cell for the elastic constants, 3 runs (2 atoms, 7×7×7 k-mesh): from 4 s (1 step) to 13 s (3 steps) on 4 vCPUs (Intel Xeon), summing to 28 s.", "PBE0 relaxation in a fixed cell for the elastic constants, 2 runs (2 atoms, 5×5×5 k-mesh, 1 step): 7 to 8 s each on 16 vCPUs (AMD EPYC).", "r²SCAN single point for the elastic constants, 4 runs (2 atoms): from 2 s (5×5×5 k-mesh) to 3 s (7×7×7 k-mesh) on 4 vCPUs (AMD EPYC), summing to 9 s.", "Together these used 6.5 vCPU-minutes."]}}